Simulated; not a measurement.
{"formula": "LaYPd", "space_group": "P2_1/c", "property": "relaxed structure and formation energy", "method": {"name": "r²SCAN", "program": "dft", "known_error": "On alloys and other crystals with few anions or none in our tests, it missed measured formation enthalpies by 0.05 eV per atom and volumes by 1.5% on average. Its competing phases and elements may have used any of our builds. Put on one zero, their energies agreed within 0.13 meV per atom in nine of ten, but about one magnetic run in fifty ended in another state."}, "notes": ["A learned potential took the relaxation's first steps, and DFT finished it. No distortion of lower symmetry was looked for, except any that an order of spins or orbitals brings, so the crystal may be unstable against one.", "The hull is built from a list of measured and predicted phases of these elements, in the same method. Most of those were relaxed by a learned potential and then loosely by DFT, which in a few left the potential's cell as it was.", "In our tests the cohesive energies of 22 transition metals missed by 0.4 eV per atom on average, and a compound carries its elements' errors in proportion.", "The states at the Fermi level are averaged over about 0.1 eV.", "The formation energy is relative to double hcp La, hcp Y (ferromagnetic in r²SCAN, unlike the real metal; the moments lower that metal by about 40 meV per Y atom) and fcc Pd (ferromagnetic in r²SCAN, unlike the real metal; the moments lower that metal by about 10 meV per Pd atom).", "Our list of phases has no other structure of this formula, so none was compared."], "structure": {"cell": {"a": 7.382, "b": 6.556, "c": 7.431, "beta": 107.71}, "sites": [["La", "4e", 0.1327, 0.1337, 0.3586], ["Y", "4e", 0.4254, 0.6666, 0.3016], ["Pd", "4e", 0.1846, 0.5846, 0.521]], "relaxed_in": "r²SCAN", "before_relaxation": {"source": "a calculated one from the Alexandria database", "space_group": "P2_1/c", "cell": {"a": 7.383, "b": 6.521, "c": 7.461, "beta": 107.43}, "sites": [["La", "4e", 0.1341, 0.1352, 0.3614], ["Y", "4e", 0.4268, 0.6612, 0.2983], ["Pd", "4e", 0.1832, 0.5876, 0.5203]]}}, "values": {"formation_energy_eV_per_atom": -0.57, "energy_above_hull_meV_per_atom": 44, "cohesive_energy_eV_per_atom": 4.62, "band_gap_eV": 0.0, "states_at_fermi_level_per_eV_per_atom": 0.94, "unenhanced_sommerfeld_coefficient_mJ_per_K2_per_mol_of_atoms": 2.21, "density_g_per_cm3": 6.48, "volume_Å3_per_atom": 28.55, "magnetic_order": "none", "dimensions_of_bonding": 3, "is_polar": false, "nearest_neighbours_Å": {"Y–Pd": 2.81, "La–Pd": 3.01}, "neighbours": {"La": "5 Pd (4 at 3.01 to 3.31 and 1 at 3.78 Å), 5 Y at 3.70 to 3.93 Å and 5 La (1 at 3.72, 2 at 3.91 and 2 at 4.02 Å)", "Y": "3 Pd (2 at 2.81 and 1 at 3.23 Å, the nearest two 100° apart), 5 Y (1 at 3.56, 2 at 3.61 and 2 at 3.87 Å) and 5 La at 3.70 to 3.93 Å", "Pd": "3 Y (2 at 2.81 and 1 at 3.23 Å), 1 Pd at 2.87 Å and 5 La (4 at 3.01 to 3.31 and 1 at 3.78 Å)"}, "lowest_mixture_of_other_formulas": [{"formula": "YPd", "space_group": "Cmcm", "share_of_atoms": 0.667, "formation_energy_eV_per_atom": -0.921, "structure_is_from": "the Materials Project"}, {"formula": "La", "share_of_atoms": 0.333}], "energy_above_that_mixture_meV_per_atom": 44}, "notes_on_the_results": {"notes": ["No lower state came from starting with parallel or opposed spins."]}, "run_times": {"relaxation_and_ground_state": ["The learned potential PET-MAD, first guess at the structure, which DFT may not use (12 atoms): 12 s on 4 vCPUs (AMD EPYC).", "r²SCAN single point, 3 runs (12 atoms): from 14 s (90 k-points, light settings) to 35 s (30 k-points, spin-polarised) on 4 vCPUs (AMD EPYC), summing to 66 s.", "r²SCAN single point, 17 runs: from 13 s (12 atoms, 90 k-points, spin-polarised, light settings) to 55 s (24 atoms, 48 k-points, spin-polarised, light settings) on 16 vCPUs, summing to 7.6 min.", "r²SCAN relaxation (12 atoms, 120 k-points, 5 steps): 17 s on 16 vCPUs (AMD EPYC).", "r²SCAN single point with band energies (12 atoms, 150 k-points, bands at 213 k-points): 18 s on 16 vCPUs (AMD EPYC).", "Together these used 2.3 vCPU-hours."]}}